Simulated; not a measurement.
{"formula": "Ca5SeS4", "space_group": "C2/m", "property": "point defect", "of": {"defect": "Mn on Ca's site", "site": ["Ca", "4i", 0.3968, 0, 0.6038]}, "method": {"name": "HSE06 supercell at one k-point, with the atoms held where r²SCAN left them after a search in PBEsol, and corrected for its size", "program": "VASP 6.6.1, with our DFT code for the band gap and the permittivities, and pydefect 0.10.1 for the correction", "known_error": "Twelve levels of V to Ni in five semiconductors, none an oxide or halide, lay 0.2 eV too near the valence band on average and up to 0.75."}, "notes": ["Where Mn has a partly filled d or f shell, its levels are less sure, since its structures and spins come from semilocal functionals, and a hybrid too can misplace such a shell.", "Only the nearest neighbours are listed, so longer bonds may be left out.", "The remaining notes are on the crystal's structure and ground state.", "The gap in r²SCAN is typically 20 to 30% too narrow, by our tests."], "caution": "Some of these results are doubtful; see the notes after them.", "structure": {"cell": {"a": 13.471, "b": 4.06, "c": 9.952, "beta": 119.5}, "sites": [["Ca", "2a", 0, 0, 0], ["Ca", "4i", 0.2022, 0, 0.805], ["Ca", "4i", 0.3968, 0, 0.6038], ["Se", "2c", 0, 0, 0.5], ["S", "4i", 0.2004, 0, 0.298], ["S", "4i", 0.4006, 0, 0.0993]], "relaxed_in": "r²SCAN", "starting_structure": "a calculated one from the Alexandria database"}, "values": {"host_band_gap_eV": 3.23, "stable_charges": [1, 0], "transition_levels": [{"charges": "+1/0", "above_valence_band_eV": 0.31, "below_conduction_band_eV": 2.93}]}, "ground_state": {"method": "r²SCAN", "program": "our DFT code", "energy_above_hull_meV_per_atom": 6, "magnetic_order": "none"}, "notes_on_the_results": {"notes": ["Charges from +3 to −3 were calculated, in a supercell of 50 atoms whose images lie 10.0 Å apart. There, at one mean-value k-point, away from Γ, VASP relaxed 46 defect structures with PBEsol, and then, with r²SCAN, the best at each charge that the defect held. A relaxation stops, often at its first step in the second functional, once it is predicted to gain under 4 meV more in the first or 8 meV in the second, and that gain is counted. One that runs out of steps may have up to 50 meV left. The size correction (after Kumagai and Oba) uses a static permittivity of 10.9 to 11.0 by axis. Of three sites it is on the one that is lowest at a charge of +3, by 0.04 and 0.14 eV in PBEsol. Its other charges were started only there, and on another site its levels may differ.", "VASP then ran HSE06 on six of the defect's structures and on the perfect cell, with the atoms held. Those are the states that were stable in r²SCAN or might become so, with any other spin that lay lowest in PBEsol but that neither of the two could hold, and the hybrid hasn't tested any other charge. The valence-band top is the perfect cell's highest level, moved by r²SCAN's step from its k-point to the true top, and the gap of 3.2 eV is HSE06's by our DFT code.", "As the Fermi level rises through the gap, the defect's charge goes from +1 to 0. (+1/0) lies 0.31 eV above the valence-band top and 2.93 eV below the conduction-band bottom. No negative state was found to be stable in the gap.", "Counting from the valence-band top, the study from r²SCAN's energies, in the same gap, has (+2/+1) at 0.10 eV; (+1/0) at 0.60 eV.", "At a charge of +1, with four unpaired electrons and 91% of the atoms' spin on one Mn, it has 4 S at 2.48 to 2.92 Å and 2 Se at 2.63 Å, where Ca had 4 S at 2.84 to 2.89 Å and 2 Se at 2.92 Å. At a charge of 0, with five unpaired electrons and 98% of the atoms' spin on one Mn, it has 4 S at 2.65 to 2.92 Å and 2 Se at 2.83 Å, where Ca had 4 S at 2.84 to 2.89 Å and 2 Se at 2.92 Å.", "In HSE06 some of the charge is in a band at a charge of +3, −1 and −3, so those are left out.", "HSE06 often makes so wide a gap too narrow, by a few tenths of an eV or, in the widest, by over 2 eV, so levels may lie further from one edge or both than is given, and one just inside the true gap may be missed."]}, "run_times": {"this_property": ["Our DFT code, r²SCAN single point (10 atoms, 48 k-points): 5 s on 4 vCPUs (AMD EPYC).", "Our DFT code, HSE06 single point with band energies (10 atoms, 54 k-points, bands at 2 k-points): 95 s on 16 vCPUs (AMD EPYC).", "Our DFT code, r²SCAN single point with band energies (10 atoms, 108 k-points, bands at 4 k-points): 15 s on 4 vCPUs (AMD EPYC).", "Our DFT code, r²SCAN DFPT Γ-point phonons, permittivity and Born charges with their ground state (10 atoms, 48 k-points, further k-points of its own for the field's response): 38 s on 16 vCPUs (AMD EPYC).", "pydefect, finite-size charge corrections, 54 runs: 2 to 4 s each on 4 vCPUs, summing to 2.1 min.", "Its runs, timed or not, include those on the perfect crystal, and the semilocal search for the defect's structures."]}}